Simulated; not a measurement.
{"material": "amorphous La₀.₆Hf₀.₄O₁.₇ on Si₃Ge", "family": "amorphous insulators on silicon, germanium and other cubic channels", "design": {"channel": "Si3Ge", "host": "La", "guest": "Hf", "share": 0.4, "nitrogen": 0}, "what": "one cell of amorphous La₀.₆Hf₀.₄O₁.₇", "formula": "Hf15La22O63", "method": "Quenched from the melt with the learned potential PET-MAD, which also gave the vibrations, and relaxed with its cell in r²SCAN (our DFT code). The gap with vibrations is from one snapshot, so its difference from the gap at rest is noisy. A gap is at Γ. It passes over one filled level for every 20 anions, and up to as many empty ones that are spread over fewer than ten atoms. The optical permittivity is from r²SCAN in VASP.", "check_against_measurements": {"summary": "This method failed its check, against internal photoemission from one group on 12 channels and photoemission from seven groups on silicon. Between channels, a change in the insulator's conduction edge over the channel's valence edge was 0.68 eV off (root mean square), where 0.5 was allowed and predicting no change gives 0.70. A change of insulator was 0.69 eV off for electrons, against 0.64, and 0.87 for holes, against 0.92. Without silica, both were about twice as far off as predicting no change. Against internal photoemission, the conduction edges of insulators other than silica lay 0.5 eV too low on silicon, on average, and 0.5 eV too high on germanium. Barriers for holes were 0.7 eV too high on average, and Al₂O₃'s and HfO₂'s on silicon 0.9 to 2.3 eV too high. Nine of the alloy channels weren't compared, SiGe among them. The channel's gap, which the barrier for electrons subtracts, is unchecked, as are the density, the permittivity and the bonds.", "properties": {}}, "caveats": ["By our own rule, a cell is partly crystallised if its cations' strongest Bragg peak is over half a perfect crystal's. Glassy ones have 0.15 to 0.4 of it, and some lie between.", "The hybrid's gaps of these glasses can miss those of real films by about 2 eV either way. Silica's is 9.9 eV against a measured 8.9 (Afanas'ev and Stesmans, 2000)."], "quench_ps": 13.8, "partly_crystallised": true, "density_g_cm3": 7.262, "optical_permittivity_zz": 4.147, "gap_ev": {"r2scan": 4.226, "hse06": 5.288, "dielectric_dependent_pbe0": 5.948, "dielectric_dependent_pbe0_with_vibrations": 5.666}, "cations": {"Hf": {"anions_around": 6.133, "median_bond_angstrom": 2.095}, "La": {"anions_around": 6.727, "median_bond_angstrom": 2.465}}, "largest_force_left_ev_angstrom": 0.048, "structure_from_learned_potential": {"lattice_angstrom": [[11.528, 0.0, 0.0], [0.0, 11.528, 0.0], [0.0, 0.0, 11.528]], "sites_fractional": [["La", 0.3495, 0.3125, 0.9298], ["La", 0.1722, 0.8227, 0.1943], ["O", 0.0419, 0.4983, 0.6024], ["Hf", 0.4652, 0.4295, 0.1873], ["Hf", 0.8647, 0.837, 0.2307], ["O", 0.2341, 0.5933, 0.7774], ["La", 0.0135, 0.3295, 0.4502], ["Hf", 0.5255, 0.1449, 0.2143], ["O", 0.1224, 0.9783, 0.3536], ["O", 0.623, 0.4644, 0.4748], ["La", 0.6981, 0.6212, 0.3984], ["O", 0.2272, 0.6452, 0.2374], ["O", 0.9904, 0.7945, 0.5819], ["Hf", 0.01, 0.9582, 0.4944], ["O", 0.7151, 0.8239, 0.3388], ["O", 0.6551, 0.1829, 0.0992], ["O", 0.8782, 0.9774, 0.3671], ["La", 0.16, 0.4679, 0.1873], ["O", 0.4145, 0.2653, 0.1303], ["O", 0.1834, 0.3042, 0.5648], ["Hf", 0.7534, 0.3212, 0.1674], ["La", 0.1933, 0.1375, 0.6988], ["O", 0.7036, 0.4815, 0.7197], ["O", 0.8931, 0.6367, 0.7618], ["O", 0.8291, 0.3432, 0.5521], ["O", 0.6913, 0.7575, 0.6901], ["O", 0.2546, 0.8032, 0.9975], ["O", 0.5232, 0.6804, 0.5133], ["La", 0.3836, 0.9565, 0.9287], ["O", 0.5823, 0.3009, 0.2959], ["La", 0.7639, 0.06, 0.9714], ["O", 0.0001, 0.1269, 0.5445], ["Hf", 0.519, 0.8049, 0.6368], ["O", 0.9961, 0.819, 0.0826], ["Hf", 0.0203, 0.6426, 0.4597], ["La", 0.3185, 0.9674, 0.4558], ["La", 0.3428, 0.6334, 0.4051], ["La", 0.3531, 0.6406, 0.9379], ["O", 0.6054, 0.4113, 0.0778], ["Hf", 0.6826, 0.3044, 0.4524], ["O", 0.004, 0.8221, 0.8303], ["O", 0.7849, 0.7112, 0.1433], ["La", 0.6832, 0.377, 0.8818], ["La", 0.3639, 0.2942, 0.4651], ["Hf", 0.6926, 0.5669, 0.1096], ["La", 0.9567, 0.1161, 0.234], ["O", 0.8196, 0.4456, 0.0387], ["O", 0.3828, 0.138, 0.8303], ["O", 0.5654, 0.9435, 0.5394], ["O", 0.6899, 0.618, 0.9399], ["O", 0.9871, 0.7595, 0.3308], ["O", 0.6943, 0.1752, 0.8098], ["O", 0.6129, 0.0269, 0.3087], ["O", 0.8984, 0.3563, 0.781], ["O", 0.1789, 0.2923, 0.0495], ["O", 0.8196, 0.257, 0.3196], ["O", 0.5398, 0.2839, 0.5668], ["La", 0.5206, 0.5069, 0.6525], ["Hf", 0.8647, 0.4922, 0.6652], ["O", 0.191, 0.9785, 0.8403], ["O", 0.753, 0.4815, 0.2535], ["La", 0.9296, 0.6634, 0.9661], ["O", 0.3527, 0.8368, 0.6163], ["O", 0.0613, 0.525, 0.0162], ["O", 0.7097, 0.1384, 0.5222], ["O", 0.1066, 0.2598, 0.2851], ["La", 0.5361, 0.8436, 0.207], ["O", 0.4887, 0.4152, 0.8327], ["O", 0.7784, 0.8602, 0.8748], ["O", 0.8571, 0.5978, 0.5167], ["O", 0.3519, 0.1208, 0.584], ["O", 0.9529, 0.0756, 0.8757], ["O", 0.3347, 0.4807, 0.5692], ["O", 0.1816, 0.6833, 0.5093], ["O", 0.3543, 0.4852, 0.0672], ["O", 0.3469, 0.4397, 0.3145], ["O", 0.4893, 0.6871, 0.7795], ["O", 0.1572, 0.9627, 0.5899], ["Hf", 0.8587, 0.808, 0.7129], ["La", 0.241, 0.1541, 0.181], ["O", 0.3719, 0.8283, 0.3107], ["O", 0.4466, 0.0157, 0.1183], ["O", 0.3819, 0.1337, 0.3312], ["O", 0.5181, 0.7949, 0.0042], ["Hf", 0.1951, 0.4566, 0.6718], ["O", 0.0484, 0.5063, 0.3579], ["La", 0.0083, 0.339, 0.9523], ["Hf", 0.7122, 0.9789, 0.4472], ["La", 0.1722, 0.7841, 0.6953], ["Hf", 0.056, 0.9516, 0.9414], ["O", 0.1143, 0.0248, 0.0922], ["O", 0.8806, 0.2261, 0.0813], ["O", 0.5451, 0.6016, 0.2101], ["O", 0.8352, 0.9793, 0.1377], ["Hf", 0.6283, 0.7654, 0.869], ["O", 0.8331, 0.952, 0.6014], ["O", 0.1851, 0.3367, 0.7993], ["La", 0.8521, 0.1664, 0.6773], ["La", 0.5328, 0.1134, 0.6826], ["O", 0.5366, 0.9182, 0.7908]]}, "structure_after_r2scan": {"lattice_angstrom": [[11.676, 0.088, 0.106], [0.088, 11.607, -0.051], [0.106, -0.051, 11.375]], "sites_fractional": [["La", 0.3417, 0.3216, 0.9252], ["La", 0.1741, 0.821, 0.1957], ["O", 0.0315, 0.4811, 0.6041], ["Hf", 0.4641, 0.435, 0.1875], ["Hf", 0.8692, 0.8352, 0.2299], ["O", 0.2318, 0.5957, 0.7827], ["La", 0.0158, 0.3226, 0.4553], ["Hf", 0.5242, 0.149, 0.2125], ["O", 0.1254, 0.973, 0.3508], ["O", 0.6413, 0.4646, 0.4815], ["La", 0.7056, 0.6221, 0.3967], ["O", 0.2022, 0.6483, 0.2758], ["O", 0.9997, 0.7938, 0.5811], ["Hf", 0.0121, 0.9556, 0.4942], ["O", 0.7169, 0.8271, 0.3372], ["O", 0.655, 0.1861, 0.0966], ["O", 0.8808, 0.9785, 0.3652], ["La", 0.1586, 0.4705, 0.1941], ["O", 0.4142, 0.2721, 0.1291], ["O", 0.1884, 0.3075, 0.5607], ["Hf", 0.7527, 0.3207, 0.166], ["La", 0.1942, 0.1402, 0.7002], ["O", 0.7024, 0.4851, 0.7263], ["O", 0.8925, 0.6353, 0.7619], ["O", 0.829, 0.3386, 0.5534], ["O", 0.6929, 0.7631, 0.6809], ["O", 0.2706, 0.7967, 0.0038], ["O", 0.5323, 0.676, 0.5066], ["La", 0.3826, 0.9566, 0.9307], ["O", 0.5768, 0.3025, 0.3005], ["La", 0.7634, 0.0595, 0.9713], ["O", 0.0035, 0.1241, 0.5476], ["Hf", 0.5188, 0.8037, 0.6278], ["O", 0.9998, 0.8184, 0.0834], ["Hf", 0.0211, 0.6357, 0.4585], ["La", 0.3178, 0.9718, 0.451], ["La", 0.3415, 0.64, 0.4196], ["La", 0.3632, 0.6356, 0.9309], ["O", 0.6061, 0.4137, 0.0804], ["Hf", 0.6845, 0.3024, 0.4535], ["O", 0.002, 0.8217, 0.8297], ["O", 0.7939, 0.7036, 0.149], ["La", 0.679, 0.3736, 0.8821], ["La", 0.3685, 0.2964, 0.4644], ["Hf", 0.6943, 0.5673, 0.1083], ["La", 0.956, 0.1158, 0.231], ["O", 0.8157, 0.4439, 0.0322], ["O", 0.3751, 0.1414, 0.8334], ["O", 0.5659, 0.9437, 0.5351], ["O", 0.6891, 0.6266, 0.9412], ["O", 0.985, 0.761, 0.3367], ["O", 0.6892, 0.1725, 0.81], ["O", 0.6137, 0.0323, 0.3065], ["O", 0.8903, 0.3538, 0.7841], ["O", 0.1769, 0.2972, 0.0487], ["O", 0.8143, 0.2528, 0.318], ["O", 0.5403, 0.2875, 0.5695], ["La", 0.5251, 0.5054, 0.6505], ["Hf", 0.8612, 0.489, 0.6661], ["O", 0.189, 0.9713, 0.84], ["O", 0.7528, 0.4791, 0.252], ["La", 0.9297, 0.664, 0.9665], ["O", 0.3525, 0.8139, 0.5874], ["O", 0.055, 0.525, 0.0264], ["O", 0.7082, 0.1369, 0.5258], ["O", 0.1062, 0.2561, 0.2829], ["La", 0.5363, 0.846, 0.2075], ["O", 0.4844, 0.429, 0.8411], ["O", 0.7765, 0.8623, 0.8688], ["O", 0.8602, 0.6045, 0.5208], ["O", 0.3532, 0.1208, 0.5845], ["O", 0.9519, 0.0753, 0.8735], ["O", 0.3429, 0.4775, 0.5741], ["O", 0.1744, 0.6392, 0.5401], ["O", 0.3506, 0.4931, 0.0733], ["O", 0.3497, 0.4486, 0.3197], ["O", 0.4936, 0.6901, 0.7731], ["O", 0.1597, 0.9614, 0.5886], ["Hf", 0.8598, 0.8043, 0.7075], ["La", 0.2422, 0.1563, 0.1751], ["O", 0.369, 0.8272, 0.3058], ["O", 0.4471, 0.0215, 0.117], ["O", 0.3791, 0.1359, 0.3281], ["O", 0.5291, 0.8101, 0.0026], ["Hf", 0.1928, 0.4674, 0.6636], ["O", 0.0316, 0.4973, 0.3561], ["La", 0.0053, 0.344, 0.9521], ["Hf", 0.7132, 0.9805, 0.4428], ["La", 0.1728, 0.7844, 0.6973], ["Hf", 0.0516, 0.9523, 0.9406], ["O", 0.1165, 0.0246, 0.0894], ["O", 0.8803, 0.2263, 0.0793], ["O", 0.5474, 0.6057, 0.2082], ["O", 0.8403, 0.977, 0.1329], ["Hf", 0.6305, 0.7684, 0.8627], ["O", 0.8387, 0.9497, 0.5974], ["O", 0.1821, 0.3455, 0.7944], ["La", 0.8506, 0.164, 0.6776], ["La", 0.5322, 0.112, 0.6812], ["O", 0.5256, 0.9189, 0.7813]]}, "run_times": ["r²SCAN and HSE06 on the channel's crystal in our DFT code (8 atoms): 120 s on 16 vCPUs (Intel Xeon).", "melt, quench and vibrations of the glass with PET-MAD, 6 runs (100 atoms): 1,805 to 3,463 s each on 4 vCPUs (AMD EPYC).", "r²SCAN relaxation of the glass in our DFT code, 6 runs (100 atoms): 272 to 474 s each on 16 vCPUs (AMD EPYC, Intel Xeon).", "levels of the glass in our DFT code, once with HSE06 and twice with dielectric-dependent PBE0, 6 runs (100 atoms): 453 to 999 s each on 16 vCPUs (AMD EPYC, Intel Xeon).", "melt and quench of the insulator on the channel with PET-MAD, 10 runs (212 atoms): 571 to 1,368 s each on 16 vCPUs (AMD EPYC, Intel Xeon).", "r²SCAN relaxation of the stack in our DFT code, 10 runs (212 atoms): 209 to 742 s each on 16 vCPUs (AMD EPYC, Intel Xeon)."]}